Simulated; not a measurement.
{"formula": "PdS2O7", "space_group": "P2_1/c", "property": "dielectric response", "method": {"name": "r²SCAN finite displacements for the vibrations and the Born charges, by forces and Berry phases, and HSE06 perturbation theory for the electronic permittivity, at 0 K, in its magnetic order", "program": "dft", "known_error": "In our tests of this method on magnetic insulators in which HSE06 gave a value, most of them with a U, the electronic permittivity was typically 5% from the measured one (12 crystals, whose mean errors reached 10%), and the static one typically 7% (15, many measured at room temperature, whose mean errors reached 21%), but no tested crystal had a moment on a 4d or 5d metal."}, "notes": ["Perturbation theory here doesn't take r²SCAN with spin, so the electronic permittivity is HSE06's, on the same structure.", "The indices and the reflectance, at normal incidence, hold well below the gap and above the vibrations, and the polarisability is by Clausius and Mossotti's relation. A single permittivity is a mean over directions, and the single index and the reflectance follow from the mean electronic permittivity. The principal indices are listed lowest first, and the birefringence is their spread.", "Tensors have x along a and y in the plane of a and b, and a Born tensor is that of the atom at its site's listed position, with a row for each direction of the field. An element's sites are numbered in the structure's order.", "The listed frequencies are harmonic, at Γ and transverse, with each degenerate set given once. Stability away from Γ wasn't calculated.", "The remaining notes are on the crystal's structure and ground state.", "r²SCAN can choose the wrong magnetic order, or give one to a crystal that really has none."], "caution": "The crystal's structure or ground state is in some doubt; see the notes after the results.", "structure": {"cell": {"a": 5.075, "b": 12.904, "c": 9.429, "beta": 121.2}, "sites": [["Pd", "4e", 0.1268, 0.1505, 0.3309], ["S", "4e", 0.2795, 0.6885, 0.5836], ["S", "4e", 0.3704, 0.0226, 0.6953], ["O", "4e", 0.0061, 0.1818, 0.0747], ["O", "4e", 0.1948, 0.5167, 0.2664], ["O", "4e", 0.22, 0.1091, 0.5829], ["O", "4e", 0.2516, 0.7484, 0.7057], ["O", "4e", 0.3167, 0.5676, 0.6465], ["O", "4e", 0.4461, 0.2112, 0.922], ["O", "4e", 0.4808, 0.5566, 0.1303]], "relaxed_in": "r²SCAN", "starting_structure": "a calculated one from the Materials Project"}, "values": {"static_permittivity": 5.92, "electronic_permittivity": 2.91, "ionic_permittivity": 3.01, "refractive_index": 1.71, "principal_refractive_indices": [1.698, 1.702, 1.716], "birefringence": 0.018, "reflectance_below_the_gap": 0.068, "electronic_polarisability_Å3_per_formula_unit": 12.3, "static_permittivity_tensor": [[5.13, 0, 0], [0, 6.86, 0], [0, 0, 5.78]], "electronic_permittivity_tensor": [[2.89, 0, -0.01], [0, 2.94, 0], [-0.01, 0, 2.89]], "born_charges_e": [{"site": "Pd", "mean": 2.58, "tensor": [[2.76, 0.04, 0.13], [-0.05, 2.54, -0.24], [-0.21, -0.08, 2.44]]}, {"site": "S1", "mean": 4.15, "tensor": [[3.91, -0.72, -0.82], [0.84, 4.27, 0.52], [0.97, -1.06, 4.28]]}, {"site": "S2", "mean": 3.99, "tensor": [[3.89, -0.46, -0.87], [0.98, 4.26, 0.76], [0.89, -0.37, 3.81]]}, {"site": "O1", "mean": -1.5, "tensor": [[-0.94, -0.1, -0.07], [0.2, -0.85, 0.48], [-0.75, 0.04, -2.72]]}, {"site": "O2", "mean": -1.45, "tensor": [[-1.99, 0.63, 0.49], [1.07, -1.47, -0.18], [0, -0.06, -0.88]]}, {"site": "O3", "mean": -1.43, "tensor": [[-0.82, 0.16, 0.08], [-0.01, -1.52, 0.55], [-0.22, 0.97, -1.96]]}, {"site": "O4", "mean": -1.49, "tensor": [[-1.62, 0.92, 0.76], [0.69, -1.58, -0.7], [0.14, -0.2, -1.27]]}, {"site": "O5", "mean": -1.88, "tensor": [[-1.06, 0.28, -0.23], [0.46, -2.6, 1.27], [-0.68, 1.29, -1.97]]}, {"site": "O6", "mean": -1.48, "tensor": [[-2.27, 0.51, 0.07], [1.04, -1.31, 0.2], [-0.22, -0.04, -0.85]]}, {"site": "O7", "mean": -1.49, "tensor": [[-1.85, -1.07, 0.45], [-0.78, -1.74, 0.47], [0.08, 0.19, -0.88]]}], "infrared_active_frequencies_cm-1": [54, 75, 92, 98, 104, 113, 116, 132, 133, 152, 155, 161, 175, 177, 187, 202, 207, 237, 245, 260, 287, 324, 332, 333, 337, 371, 378, 444, 447, 486, 487, 510, 530, 537, 537, 576, 577, 583, 585, 650, 653, 720, 726, 737, 767, 1031, 1038, 1090, 1090, 1198, 1200, 1209, 1215, 1227, 1239, 1284, 1294], "permittivity_that_each_adds": [0.04, 0.02, 0.08, 0.01, 0.03, 0.11, 0.01, 0.01, 0.15, 0.02, 0.08, 0.06, 0.06, 0.0, 0.3, 0.22, 0.25, 0.02, 0.1, 0.08, 0.03, 0.0, 0.01, 0.0, 0.0, 0.0, 0.0, 0.01, 0.02, 0.03, 0.01, 0.28, 0.04, 0.0, 0.08, 0.03, 0.03, 0.0, 0.04, 0.0, 0.0, 0.08, 0.01, 0.09, 0.15, 0.02, 0.02, 0.01, 0.0, 0.15, 0.02, 0.03, 0.02, 0.08, 0.05, 0.0, 0.02], "other_optical_frequencies_cm-1": [52, 56, 67, 75, 92, 97, 109, 112, 121, 126, 140, 141, 142, 147, 166, 174, 174, 187, 201, 214, 237, 247, 269, 274, 327, 327, 334, 336, 367, 372, 443, 444, 489, 491, 525, 532, 537, 553, 575, 582, 584, 593, 651, 652, 724, 736, 748, 768, 1031, 1040, 1096, 1099, 1191, 1196, 1205, 1217, 1227, 1234, 1239, 1281], "highest_polar_longitudinal_frequency_cm-1": 1330}, "ground_state": {"method": "r²SCAN", "program": "dft", "energy_above_hull_meV_per_atom": 0, "magnetic_order": "antiferromagnetic"}, "notes_on_the_results": {"notes": ["Of the 3.01 that the ions add to the mean permittivity, 0.30 comes from the vibration at 187 cm⁻¹ (kinetic energy 45% O, 37% Pd and 18% S), 0.28 from that at 510 cm⁻¹ (52% S and 47% O) and 0.25 from that at 207 cm⁻¹ (50% O, 39% Pd and 12% S). The lowest vibration that adds 0.1 or more is at 113 cm⁻¹ (74% O and 17% S), and adds 0.11. The polar vibrations' mean frequency, weighted by what each adds and taken over inverse squares, is 210 cm⁻¹. That leaves out those under 92 cm⁻¹, which together add only 0.06.", "The lowest optical vibration's kinetic energy is 54% O, 30% Pd and 16% S, and the highest one's 56% O and 44% S.", "The structure's symmetry forbids piezoelectricity.", "A comparison in PBEsol, with a U of 3.5 eV on Pd, on the crystal relaxed again, gave no result. One of its runs stopped before its end. That relaxation, and any run in PBEsol with phonons or Berry phases, count in this record's times, but not in its values.", "The remaining notes are on the crystal's structure and ground state.", "Without a U, the gap in r²SCAN of a compound with moments on an open d shell can be several times too narrow."]}, "run_times": {"this_property": ["r²SCAN finite-difference Γ-point phonons with their ground state (40 atoms, 36 k-points, spin-polarised): 1.7 h on 16 vCPUs (AMD EPYC).", "r²SCAN single point with Berry-phase polarisation, 61 runs (40 atoms, 72 k-points, spin-polarised): 5.1 to 10 min each on 16 vCPUs (AMD EPYC), summing to 6.8 h.", "HSE06 single point (40 atoms, 12 k-points, spin-polarised): 2.1 min on 16 vCPUs (AMD EPYC).", "HSE06 DFPT permittivity and Born charges with their ground state (40 atoms, 12 k-points, spin-polarised): 38 min on 32 vCPUs (AMD EPYC).", "PBEsol+U single point, 2 runs (40 atoms, spin-polarised): 22 s (24 k-points) and 57 s (80 k-points) on 16 vCPUs (AMD EPYC).", "PBEsol+U relaxation (40 atoms, 24 k-points, spin-polarised, 9 steps): 60 s on 16 vCPUs (AMD EPYC).", "PBEsol+U single point with band energies, 2 runs (40 atoms, 80 k-points, spin-polarised): 86 s (bands at 36 k-points) and 2.4 min (bands at 56 k-points) on 16 vCPUs (AMD EPYC).", "PBEsol+U DFPT Γ-point phonons, permittivity and Born charges with their ground state, unfinished (40 atoms, 36 k-points, spin-polarised): 2.0 h on 16 vCPUs (AMD EPYC).", "Together these used 191 vCPU-hours."]}}